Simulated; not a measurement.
{"formula": "CaNiRhO4", "space_group": "C2/c", "property": "orbital make-up of the electronic states", "method": {"name": "r²SCAN+U (U = 2.4 eV on Ni), with Löwdin's projections of the states", "program": "our DFT code", "known_error": "In our tests on eleven compounds of Cr to Ni, VASP's U, which acts on other orbitals than our DFT code's, gave the d states 1 to 9 points more of the valence edge, in one made the lowest empty state another band's, and moved the d states' centre up by up to 0.4 eV and the anion's p down by up to 0.6 in the five where those were compared, while another choice of orbitals often changes a share by 10 to 60% of itself."}, "notes": ["Our DFT code projects the states on free atoms' orbitals, made orthogonal by Löwdin's method, and our own script averages over energy, so counts and shares are approximate.", "A shell's centre is the mean energy of the middle 80% of its filled states, over all its element's atoms, and its marks are the means around their 10% and 90% points. Its count includes its share of the bonds, so a formally empty shell has one too.", "What a shell has below the lowest energy that is counted, as in the 2s bands of N, O and F, is left out, so its count can be short.", "Energies are from the Fermi level, and states are counted down to −12 eV. A shell may have gaps between its marks, so its centre is a mean and needn't be a level. Weight in a distant band can pull a mark far out, and the centre too.", "The U lowers the filled states of the shell that it acts on and raises the empty ones, so these figures depend on its size.", "Densities of states are of both spins, and are converged to about 5%, except beside narrow peaks and in dips. Those at the Fermi level are averaged over about 0.1 eV, so beside a steep edge they take in its tail.", "The rest of the states lies in shells that aren't named, such as most elements' outer s, or in no orbital, as between the atoms. Most metals' empty p shells aren't projected on, so their neighbours' counts and shares take in part of that weight.", "The empty d shell of Ca is projected on for the shares, and not for the counts.", "The d shell of Ca is wide enough to take in part of the neighbours' states, so its weight at the Fermi level can be too high.", "The remaining notes are on the crystal's structure and ground state.", "r²SCAN+U can choose the wrong magnetic order, or give one to a crystal that really has none.", "With a U, an order of the d orbitals can distort a crystal far more than it really does."], "caution": "The crystal's structure or ground state is in some doubt; see the notes after the results.", "values": {"filled_shells": {"Ni 3d": {"electrons_per_atom": 8.2, "centre_eV": -3.45, "lower_mark_eV": -5.8, "upper_mark_eV": -1.6}, "Rh 4d": {"electrons_per_atom": 7.0, "centre_eV": -3.24, "lower_mark_eV": -6.3, "upper_mark_eV": -0.6}, "O 2p": {"electrons_per_atom": 5.0, "centre_eV": -3.63, "lower_mark_eV": -6.1, "upper_mark_eV": -1.2}}, "states_at_the_fermi_level_per_eV_per_atom": 0.14, "mean_states_per_eV_per_atom_in_ranges_from_the_fermi_level": {"−1.5 to 0 eV": 0.62, "−0.3 to 0 eV": 0.21, "0 to 0.3 eV": 0.3, "0 to 1.5 eV": 0.096}, "shares_at_the_fermi_level_percent": {"Rh 4d": 46, "O 2p": 42, "Ni 3d": 6, "Ca 3d": 2, "the rest": 4}, "states_at_the_fermi_level_per_eV_per_atom_of_its_element": {"Ca 3d": 0.019, "Ni 3d": 0.062, "Rh 4d": 0.45, "O 2p": 0.1}}, "structure": {"cell": {"a": 7.203, "b": 9.459, "c": 5.817, "beta": 125.73}, "sites": [["Ca", "4e", 0, 0.3895, 0.25], ["Ni", "4a", 0, 0, 0], ["Rh", "4c", 0.25, 0.25, 0], ["O", "8f", 0.0517, 0.2293, 0.5673], ["O", "8f", 0.2398, 0.0405, 0.929]], "relaxed_in": "r²SCAN+U (U = 2.4 eV on Ni)", "starting_structure": "a calculated one from the Alexandria database"}, "ground_state": {"method": "r²SCAN+U", "program": "our DFT code", "energy_above_hull_meV_per_atom": 81, "magnetic_order": "ferrimagnetic"}, "notes_on_the_results": {"notes": ["Within 1.5 eV of the Fermi level the density of states, per eV and atom and averaged over about 0.1 eV, is highest (0.86) at −1.20 eV. Within 1.5 eV of the Fermi level it is lowest (0.000) at +1.15 eV.", "The remaining notes are on the crystal's structure and ground state.", "The crystal's relaxation began in space group Imma with 14 atoms in the primitive cell, and didn't keep that symmetry.", "The gap depends on the magnetic order: on the k-points of the final runs in r²SCAN+U, an order with opposed spins at +6.5 meV per Ni has a gap of about 0.3 eV, where the given order has none.", "The electrons with a U may settle in several states, and this is the lowest that a search found in this cell.", "The crystal comes out as a metal with its U, which suits insulators: a U favours moments, and an order of charges or orbitals that would open a gap can be missed.", "The ground state leaves out spin–orbit coupling, which is strong on Rh, and can change or remove the moments, and with them the order and any gap."]}, "run_times": {"this_property": ["Our DFT code, r²SCAN+U single point with density of states, 2 runs (28 atoms, 144 k-points, 1,008-point k-mesh for the density of states, spin-polarised): 3.4 to 4.4 min each on 16 vCPUs (AMD EPYC).", "Of these, the runs added for the analysis of the shells (methods run: r²SCAN+U) used 54 vCPU-minutes.", "Of these, the runs added for the analysis of the Fermi level (methods run: r²SCAN+U) used 70 vCPU-minutes.", "A calculation may also rest on runs that weren't added for it."]}}